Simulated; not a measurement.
{"formula": "C9H14N2O2S2", "space_group": "P-1", "property": "effective masses", "method": {"name": "r²SCAN+rVV10 without spin–orbit coupling or phonons, as the bare bands' conductivity masses, averaged over each edge's carriers at 300 K", "program": "The DFT code and BoltzTraP2 26.3.1"}, "notes": ["A carrier's mass is the harmonic mean over directions.", "The distance to the next band is the least at one k-point, among the states within 0.1 eV of the edge.", "A density-of-states mass gives the effective density of states at 300 K, and can lie under the conductivity mass where a band isn't parabolic.", "Values are capped at 50 mₑ. A heavier mass is only rough, and the interpolation's noise can make it far too light.", "Coordinates of k are in the reciprocal axes of the conventional cell.", "The remaining notes are on the crystal's structure and ground state.", "In a crystal of molecules, the gap in r²SCAN+rVV10 was typically 35 to 45% narrower than by G₀W₀ in our tests."], "values": {"electron_mass_mₑ": 3.3, "electron_masses_by_direction_mₑ": {"at 15° from the normal to the bc plane": 1.7, "at 15° from b": 3.1, "normal to the ab plane": "over 50"}, "electron_density_of_states_mass_mₑ": 3.8, "effective_density_of_conduction_states_at_300_K_per_cm3": 1.9e+20, "conduction_bottom_at": "Γ", "distance_to_the_next_conduction_band_eV": 0.25, "hole_mass_mₑ": "over 50", "hole_masses_by_direction_mₑ": {"at 8° from [1−10]": 27, "at 25° from [110]": "over 50", "at 18° from c": "over 50"}, "hole_density_of_states_mass_mₑ": 15, "effective_density_of_valence_states_at_300_K_per_cm3": 1.4e+21, "valence_top_at": "zone-boundary point k = (0.5, 0, −0.5)", "distance_to_the_next_valence_band_eV": 0.05}, "structure": {"cell": {"a": 6.455, "b": 7.035, "c": 12.569, "alpha": 101.91, "beta": 92.58, "gamma": 92.24}, "sites": [["C", "2i", 0.026, 0.4786, 0.2], ["C", "2i", 0.2828, 0.814, 0.649], ["C", "2i", 0.289, 0.9766, 0.7498], ["C", "2i", 0.2982, 0.2915, 0.2416], ["C", "2i", 0.3612, 0.1181, 0.2913], ["C", "2i", 0.377, 0.7138, 0.4263], ["C", "2i", 0.4123, 0.8802, 0.1238], ["C", "2i", 0.4346, 0.243, 0.9404], ["C", "2i", 0.4478, 0.2338, 0.4889], ["H", "2i", 0.0619, 0.4456, 0.1145], ["H", "2i", 0.0981, 0.6193, 0.2397], ["H", "2i", 0.141, 0.5236, 0.7917], ["H", "2i", 0.1722, 0.8393, 0.5864], ["H", "2i", 0.2001, 0.9373, 0.8145], ["H", "2i", 0.2307, 0.1098, 0.73], ["H", "2i", 0.2453, 0.6718, 0.667], ["H", "2i", 0.2236, 0.0405, 0.3115], ["H", "2i", 0.2743, 0.8353, 0.4307], ["H", "2i", 0.2816, 0.5901, 0.4406], ["H", "2i", 0.3124, 0.1516, 0.9653], ["H", "2i", 0.3601, 0.3348, 0.891], ["H", "2i", 0.4385, 0.6774, 0.3461], ["H", "2i", 0.4887, 0.6669, 0.9871], ["O", "2i", 0.0999, 0.3281, 0.2529], ["O", "2i", 0.4221, 0.3835, 0.2004], ["N", "2i", 0.496, 0.8177, 0.6138], ["N", "2i", 0.4892, -0.006, 0.2169], ["S", "2i", 0.163, 0.8799, 0.0824], ["S", "2i", 0.2002, 0.24, 0.5225]], "relaxed_in": "r²SCAN+rVV10", "starting_structure": "a measured one from the Crystallography Open Database"}, "ground_state": {"method": "r²SCAN+rVV10", "program": "dft", "energy_above_hull_meV_per_atom": 191, "magnetic_order": "none"}, "notes_on_the_results": {"notes": ["Electrons, whose edge lies at Γ: 1.71 mₑ at 15° from the normal to the bc plane, 3.15 at 15° from b and 240 normal to the ab plane, with a harmonic mean of 3.31. Their density-of-states mass, with all bands and valleys, is 3.84 mₑ. At the edge's own wavevector, the next band lies 0.48 eV higher. Among the states within 0.1 eV of the edge, that vertical distance falls to about 0.25 eV.", "Holes, whose edge lies at the zone-boundary point k = (0.5, 0, −0.5): 26.7 mₑ at 8° from [1−10], 80 at 25° from [110] and 190 at 18° from c, with a harmonic mean of 54. Their density-of-states mass, with all bands and valleys, is 14.5 mₑ. At the edge's own wavevector, the next band lies 0.12 eV lower. Among the states within 0.1 eV of the edge, that vertical distance falls to about 0.05 eV."], "on_the_method": {"known_error": "We have no test on crystals of molecules or on bands as narrow as its electrons' and holes', whose masses depend strongly on the functional, and whose real carriers often hop as small polarons."}}, "run_times": {"this_property": ["r²SCAN+rVV10 single point with band energies, 5 runs (58 atoms, 18 k-points): from 8 s (bands at 20 k-points) to 48 s (bands at 320 k-points) on 16 vCPUs (AMD EPYC), summing to 2.2 min.", "BoltzTraP2, band interpolation and Boltzmann transport (58 atoms, 7 bands, 329 irreducible k-points): 6 s on 4 vCPUs (AMD EPYC).", "Together these used 35 vCPU-minutes."]}}